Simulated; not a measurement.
{"formula": "TaS5", "space_group": "P2_1/m", "property": "Bader charges", "method": {"name": "r²SCAN+rVV10, with Bader's analysis of the density", "program": "our DFT code", "known_error": "In our tests on over 100 crystals, our DFT code's and VASP's mean charges of an element differed by 0.01 e in the median, and by about 0.3 e at most, in perchlorates, where our DFT code's match a calculation with all the electrons."}, "notes": ["Sites are numbered by element in the order of the structure's list, and are given only where an element's atoms differ by 0.05 e or more.", "A Bader charge is not an oxidation state: in a salt it's usually smaller, and in an alloy it also counts how the atoms share the space.", "Our own script averages the atoms' charges, and gives any maximum of the density on a bond between two like atoms of a non-metal or metalloid to those atoms.", "Electrons between the atoms, as in an electride, count as an atom's unless the density has a maximum there.", "The values leave out spin–orbit coupling."], "structure": {"cell": {"a": 3.459, "b": 11.832, "c": 6.506, "beta": 105.35}, "sites": [["Ta", "2e", 0.2309, 0.25, 0.0852], ["S", "2e", 0.5837, 0.25, 0.8077], ["S", "4f", 0.147, 0.0499, 0.9227], ["S", "4f", 0.1451, 0.6628, 0.6651]], "relaxed_in": "r²SCAN+rVV10", "starting_structure": "a calculated one from the Alexandria database"}, "values": {"mean_charges_e": {"Ta": 2.06, "S": -0.41}, "charges_of_unlike_sites_e": {"S1": -0.8, "S2": -0.21, "S3": -0.42}, "mean_basin_volumes_Å3": {"Ta": 11.7, "S": 23.0}}, "ground_state": {"method": "r²SCAN+rVV10", "program": "our DFT code", "energy_above_hull_meV_per_atom": 101, "magnetic_order": "none"}, "run_times": {"this_property": ["Our DFT code, r²SCAN+rVV10 single point with Bader charges (12 atoms, 336 k-points): 13 s on 16 vCPUs (AMD EPYC)."]}}